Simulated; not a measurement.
{"material": "amorphous SiO₂/largely crystalline HfO₂ with an oxide layer of 75% Yb and 25% Ti", "family": "dipole layers between amorphous silica and largely crystalline hafnia", "design": {"dopant": "Ti", "codopant": "Yb", "share": 75}, "added_cations_1e14_per_cm2": {"Ti": 1.81, "Yb": 5.44}, "method": "Learned potentials made this structure. NEP89 quenched the two films, and PET-MAD relaxed them, and then, with every mass set to 25 u, melted the middle of the stack at 5000 K, held it at 3200 K for 4.5 ps, cooled it to 1400 K in 9 ps and then to 100 K, and relaxed it. r²SCAN in VASP at 420 eV (PAW, Γ point, dipole correction) then relaxed it for up to 12 steps, towards 0.12 eV/Å. Atoms tagged 0 stayed where the potentials put them, and those tagged 2 moved as one body. A threshold shift is the vacuum step of a blank, which is the same stack with a layer of HfO₂, less this stack's. The learned potential is poor for open 4f shells, so it melted Lu in place of Yb, and only the DFT relaxation tells the two apart. There Yb is trivalent, with its 4f electrons held in the core, so their levels are left out of the gap. Our DFT code has no PAW file of Eu, Gd or Yb with 4f in the core, so VASP calculated these cells. The undoped ones are our DFT code's.", "check_against_measurements": "This method missed its check: for six elements, differences between mean shifts were 0.32 V off, where 0.25 was allowed and predicting no change gives 0.44. That supports a large change's direction, and not its size. The other quantities are unchecked. Measured with Ti alone, in other stacks: about +0.25 V for 1 nm of its oxide (Maeng et al., Applied Physics Letters 96, 082905, 2010). No measured shift was compared for Yb.", "limits": "There is no silicon channel, gate metal or fixed charge, and the layer was put at the interface by hand. The potentials have no explicit long-range electrostatics. PET-MAD's energies favour large dipoles more than r²SCAN's do, so it probably exaggerates differences between layers. The slab's free faces can set its gap. The melt's height is fixed by an assumed volume for each oxide, which the added thickness mostly repeats.", "note": "This is one small glass. Its step scatters from glass to glass by 0.6 to 1.2 V, depending on the layer, so only the mean of many is a prediction. A state's shares are of its weight inside VASP's PAW spheres, and another division would give other shares.", "zero_of_the_shifts": "The blank only adds HfO₂ to HfO₂, which should shift nothing, yet its vacuum step lies 0.26 ± 0.05 V from that of the stack with no layer, for an unknown cause. So the zero of these shifts is unsure by about that much, and those from the blank were mostly more negative than the measured ones. This layer's mean shift is negative from the blank and positive from the stack with no layer, so the calculation doesn't show which way it moves a threshold.", "threshold_shift_of_all_cells_V": {"mean": -0.137, "standard_error": 0.068, "cells": 126, "mean_from_the_stack_with_no_layer": 0.123}, "r2SCAN": {"vacuum_step_hafnia_less_silica_eV": -1.079, "slab_gap_eV": 2.602, "highest_filled_state_shares": {"O": 0.95, "Si": 0.0, "Hf": 0.05, "Yb": 0.0, "Ti": 0.0}, "lowest_empty_state_shares": {"O": 0.12, "Si": 0.01, "Hf": 0.0, "Yb": 0.01, "Ti": 0.86}, "threshold_shift_V": -0.817, "largest_force_left_eV_per_angstrom": 0.105, "dopants": {"Ti": {"effective_coordination_number": 4.14, "oxygen_bond_angstrom": 1.841, "share_of_its_oxygens_on_Si": 0.62, "share_of_its_oxygens_on_Hf": 0.12}, "Yb": {"effective_coordination_number": 4.92, "oxygen_bond_angstrom": 2.201, "share_of_its_oxygens_on_Si": 0.5, "share_of_its_oxygens_on_Hf": 0.54}}, "Si_O_Si_bridges": 38, "oxygens_on_one_Si": 20, "O_O_bonds": 0}, "structure_from_the_learned_potentials": {"cell_angstrom": [10.5, 10.5, 29.0], "elements": "O O O O Si Si O Si Si Si Si O O Si O O O O Si O O O Si O O O Si Si O Si Si Si Si O O O O Si O O O Si O Si O O O O Si O O O O O O Si Si O Si O O O O O Si O O O O Si O O Hf O O O O O O O O O O O O O O Hf O Hf O Hf O O Hf O O O O O Hf Hf O Hf O O O O O Hf O Hf Hf Hf O Hf O Hf O Hf O O O O O O Hf Hf Hf O Hf O O O Hf Hf Hf O O O O Hf Hf O Yb O O O Yb O O O O O Ti Yb O O O O O Ti Yb Yb Yb", "tags": "111001101011111101001001001001000101011101111011100000110100111010100101112111121122211222112212121121212222222112221212121211122212112121121112111111111111111111111", "positions_angstrom": [[9.754, 5.095, 12.715], [0.95, 8.792, 14.297], [1.37, 3.888, 11.036], [1.158, 9.436, 7.274], [10.282, 9.322, 8.08], [3.457, 9.608, 12.152], [4.714, 0.8, 15.66], [3.871, 9.848, 6.588], [0.704, 4.747, 16.235], [7.702, 5.45, 6.54], [3.481, 0.364, 9.445], [3.817, 6.791, 10.65], [1.172, 6.46, 10.476], [1.08, 10.143, 13.523], [5.414, 2.02, 13.03], [10.328, 6.04, 15.793], [6.388, 6.367, 6.34], [2.413, 2.041, 16.401], [8.786, 3.986, 8.933], [4.925, 8.612, 6.418], [10.264, 4.607, 9.059], [4.45, 1.598, 8.91], [5.206, 7.167, 7.101], [9.764, 1.278, 10.758], [5.641, 7.363, 8.666], [8.546, 9.056, 5.5], [5.115, 7.924, 14.286], [4.771, 2.083, 7.396], [7.656, 3.997, 5.805], [1.127, 4.931, 9.852], [1.164, 9.407, 5.662], [3.706, 4.853, 7.996], [9.131, 0.048, 5.903], [4.867, 4.917, 9.14], [3.899, 6.18, 7.061], [8.288, 3.859, 10.498], [9.299, 10.493, 7.533], [6.017, 5.574, 12.427], [8.887, 2.699, 12.81], [4.125, 10.305, 10.842], [9.624, 7.906, 7.62], [0.466, 0.207, 10.503], [4.526, 8.835, 13.074], [8.65, 4.138, 12.062], [1.909, 0.704, 9.922], [0.422, 7.996, 5.254], [2.908, 3.116, 13.574], [6.301, 6.205, 10.978], [5.147, 6.355, 9.849], [3.931, 3.467, 7.165], [6.352, 2.299, 7.264], [4.395, 0.877, 6.353], [0.125, 0.099, 5.197], [2.744, 9.601, 5.404], [8.599, 9.983, 16.151], [3.321, 0.711, 16.452], [9.46, 7.758, 5.984], [2.331, 8.578, 11.604], [7.792, 2.586, 6.611], [8.871, 6.288, 5.764], [5.954, 6.693, 13.587], [4.775, 4.569, 12.45], [0.041, 0.816, 14.111], [8.246, 1.367, 5.621], [4.456, 3.279, 13.414], [8.867, 2.793, 7.822], [2.561, 9.755, 16.373], [2.251, 5.004, 8.695], [7.91, 5.144, 8.145], [2.382, 6.957, 11.441], [3.472, 9.816, 8.176], [10.48, 9.438, 9.649], [2.101, 2.511, 18.419], [3.544, 0.714, 18.136], [1.574, 9.508, 23.8], [8.878, 1.174, 18.099], [0.579, 5.992, 19.789], [7.701, 2.329, 16.015], [5.948, 4.219, 17.935], [6.816, 6.01, 23.803], [3.38, 7.652, 18.187], [8.656, 7.837, 14.05], [1.888, 7.758, 21.984], [9.631, 9.513, 23.751], [9.628, 6.017, 23.758], [8.525, 2.558, 20.145], [0.931, 0.74, 18.142], [5.668, 0.76, 23.372], [4.418, 4.267, 21.79], [8.26, 6.013, 22.281], [3.322, 9.513, 20.099], [4.815, 7.763, 19.654], [4.418, 0.76, 21.786], [7.144, 4.262, 21.988], [7.323, 6.067, 18.263], [7.143, 0.761, 21.987], [3.315, 5.977, 20.157], [4.374, 6.02, 23.749], [8.557, 6.012, 20.129], [0.76, 4.249, 17.85], [5.672, 4.262, 23.375], [4.896, 0.738, 19.703], [7.142, 7.762, 21.99], [4.742, 4.251, 19.704], [1.891, 0.76, 21.983], [9.67, 0.762, 21.797], [9.63, 2.511, 23.752], [6.817, 9.512, 23.803], [1.889, 4.264, 21.978], [3.006, 9.509, 22.267], [4.375, 9.513, 23.74], [10.0, 0.773, 19.705], [2.079, 9.45, 18.493], [0.426, 0.76, 23.378], [9.67, 4.264, 21.798], [5.668, 7.761, 23.376], [2.596, 0.11, 13.134], [0.426, 4.26, 23.379], [6.094, 7.724, 18.049], [0.424, 7.759, 23.382], [0.582, 2.61, 19.814], [1.572, 6.006, 23.802], [8.615, 9.566, 20.027], [1.573, 2.514, 23.795], [5.209, 3.56, 14.92], [3.312, 2.471, 20.074], [6.236, 1.664, 14.809], [3.009, 6.011, 22.27], [8.258, 9.512, 22.28], [4.376, 2.512, 23.74], [9.84, 4.276, 19.681], [6.817, 2.511, 23.799], [0.595, 9.44, 19.87], [8.557, 4.285, 18.146], [8.26, 2.511, 22.278], [9.91, 7.745, 19.63], [3.007, 2.513, 22.265], [6.24, 0.845, 18.111], [6.986, 5.85, 16.179], [9.671, 7.758, 21.797], [0.978, 7.768, 17.876], [2.135, 6.02, 18.514], [7.307, 2.567, 18.362], [4.418, 7.76, 21.788], [1.922, 7.661, 15.695], [0.29, 10.125, 12.06], [0.237, 3.506, 15.331], [5.864, 9.496, 19.894], [8.533, 5.888, 14.672], [3.371, 4.303, 18.179], [8.676, 7.619, 18.096], [4.077, 7.198, 15.281], [7.784, 0.355, 13.55], [6.183, 8.878, 15.054], [7.924, 9.279, 14.666], [9.714, 1.516, 16.135], [2.29, 6.238, 12.876], [5.883, 2.562, 19.916], [5.866, 5.962, 19.821], [7.337, 4.728, 12.881], [2.209, 5.508, 16.248], [9.292, 1.006, 12.596], [4.914, 5.191, 16.242], [1.343, 4.369, 13.035], [7.389, 9.489, 18.201]]}, "structure_after_r2SCAN": {"cell_angstrom": [10.5, 10.5, 29.0], "elements": "O O O O Si Si O Si Si Si Si O O Si O O O O Si O O O Si O O O Si Si O Si Si Si Si O O O O Si O O O Si O Si O O O O Si O O O O O O Si Si O Si O O O O O Si O O O O Si O O Hf O O O O O O O O O O O O O O Hf O Hf O Hf O O Hf O O O O O Hf Hf O Hf O O O O O Hf O Hf Hf Hf O Hf O Hf O Hf O O O O O O Hf Hf Hf O Hf O O O Hf Hf Hf O O O O Hf Hf O Yb O O O Yb O O O O O Ti Yb O O O O O Ti Yb Yb Yb", "tags": "111001101011111101001001001001000101011101111011100000110100111010100101112111121122211222112212121121212222222112221212121211122212112121121112111111111111111111111", "positions_angstrom": [[9.982, 5.089, 12.613], [1.179, 8.918, 14.313], [1.436, 3.843, 11.015], [1.158, 9.436, 7.274], [10.282, 9.322, 8.08], [3.646, 9.61, 12.124], [5.202, 0.844, 15.425], [3.871, 9.848, 6.588], [1.155, 4.803, 16.107], [7.702, 5.45, 6.54], [3.548, 0.344, 9.439], [3.943, 6.765, 10.711], [1.284, 6.441, 10.533], [1.303, 10.202, 13.44], [5.794, 2.178, 12.845], [10.759, 6.074, 15.629], [6.388, 6.367, 6.34], [2.925, 2.074, 16.235], [8.786, 3.986, 8.933], [4.925, 8.612, 6.418], [10.259, 4.643, 9.104], [4.45, 1.598, 8.91], [5.206, 7.167, 7.101], [9.884, 1.283, 10.687], [5.641, 7.363, 8.666], [8.546, 9.056, 5.5], [5.458, 8.014, 14.215], [4.771, 2.083, 7.396], [7.656, 3.997, 5.805], [1.156, 4.928, 9.873], [1.164, 9.407, 5.662], [3.706, 4.853, 7.996], [9.131, 0.048, 5.903], [4.884, 4.904, 9.126], [3.899, 6.18, 7.061], [8.337, 3.81, 10.502], [9.299, 10.493, 7.533], [6.275, 5.68, 12.357], [9.04, 2.749, 12.831], [4.268, 10.252, 10.774], [9.624, 7.906, 7.62], [0.566, 0.18, 10.459], [4.741, 8.925, 13.074], [8.822, 4.153, 12.021], [2.0, 0.685, 9.922], [0.422, 7.996, 5.254], [3.224, 3.11, 13.414], [6.481, 6.201, 10.853], [5.224, 6.326, 9.841], [3.931, 3.467, 7.165], [6.352, 2.299, 7.264], [4.395, 0.877, 6.353], [0.125, 0.099, 5.197], [2.744, 9.601, 5.404], [9.005, 10.081, 15.989], [3.831, 0.735, 16.256], [9.46, 7.758, 5.984], [2.493, 8.558, 11.665], [7.792, 2.586, 6.611], [8.871, 6.288, 5.764], [6.316, 6.882, 13.414], [4.997, 4.733, 12.457], [0.31, 0.936, 13.969], [8.246, 1.367, 5.621], [4.765, 3.354, 13.306], [8.867, 2.793, 7.822], [3.085, 9.774, 16.188], [2.251, 5.004, 8.695], [7.91, 5.144, 8.145], [2.505, 6.936, 11.487], [3.472, 9.816, 8.176], [10.522, 9.416, 9.643], [2.657, 2.551, 18.236], [4.121, 0.737, 17.924], [2.202, 9.563, 23.587], [9.456, 1.258, 17.921], [1.154, 6.034, 19.587], [8.12, 2.418, 15.834], [6.5, 4.245, 17.771], [7.444, 6.065, 23.589], [3.944, 7.693, 18.04], [9.014, 7.928, 13.873], [2.516, 7.813, 21.77], [10.259, 9.568, 23.537], [10.256, 6.072, 23.544], [9.113, 2.623, 19.952], [1.549, 0.772, 18.035], [6.297, 0.815, 23.158], [5.046, 4.322, 21.577], [8.888, 6.068, 22.067], [3.924, 9.58, 19.901], [5.402, 7.82, 19.462], [5.046, 0.815, 21.572], [7.772, 4.317, 21.774], [7.879, 6.124, 18.076], [7.771, 0.816, 21.773], [3.905, 6.007, 19.961], [5.002, 6.075, 23.535], [9.146, 6.061, 19.923], [1.27, 4.261, 17.686], [6.3, 4.317, 23.161], [5.471, 0.788, 19.496], [7.77, 7.817, 21.776], [5.31, 4.298, 19.507], [2.52, 0.815, 21.77], [10.299, 0.816, 21.583], [10.258, 2.566, 23.538], [7.445, 9.567, 23.589], [2.517, 4.319, 21.764], [3.634, 9.564, 22.053], [5.003, 9.568, 23.526], [10.596, 0.814, 19.511], [2.668, 9.487, 18.315], [1.054, 0.815, 23.164], [10.298, 4.319, 21.584], [6.296, 7.816, 23.162], [2.798, 0.183, 13.031], [1.054, 4.316, 23.165], [6.665, 7.783, 17.876], [1.052, 7.814, 23.168], [1.163, 2.662, 19.628], [2.201, 6.061, 23.588], [9.218, 9.625, 19.822], [2.201, 2.568, 23.581], [5.539, 3.616, 14.807], [3.908, 2.528, 19.852], [6.659, 1.798, 14.596], [3.637, 6.066, 22.056], [8.886, 9.567, 22.066], [5.004, 2.567, 23.526], [10.404, 4.318, 19.484], [7.445, 2.566, 23.585], [1.186, 9.454, 19.675], [9.104, 4.336, 17.952], [8.889, 2.566, 22.064], [10.495, 7.785, 19.422], [3.636, 2.568, 22.051], [6.811, 0.912, 17.934], [7.435, 5.91, 16.018], [10.299, 7.813, 21.583], [1.539, 7.805, 17.686], [2.701, 6.079, 18.339], [7.845, 2.632, 18.212], [5.046, 7.815, 21.574], [2.294, 7.674, 15.509], [0.449, 10.125, 12.015], [0.689, 3.568, 15.168], [6.447, 9.557, 19.693], [8.941, 5.986, 14.513], [3.934, 4.381, 17.964], [9.238, 7.664, 17.906], [4.466, 7.202, 15.178], [8.005, 0.398, 13.423], [6.534, 8.938, 14.994], [8.256, 9.34, 14.552], [10.088, 1.637, 15.947], [2.417, 6.226, 12.935], [6.458, 2.615, 19.75], [6.444, 6.007, 19.612], [7.57, 4.825, 12.847], [2.647, 5.554, 16.102], [9.502, 1.065, 12.512], [5.35, 5.237, 16.143], [1.563, 4.286, 13.036], [7.953, 9.542, 18.029]]}, "run_times": ["melt and quench of 2 cells with the learned potential PET-MAD, 64 runs (165 atoms): 2,220 to 6,643 s each on 4 vCPUs (AMD EPYC, Intel Xeon).", "r²SCAN relaxation in VASP, 127 runs (165 atoms): 1,233 to 15,288 s each on 16 vCPUs (AMD EPYC, Intel Xeon).", "HSE06 single point in VASP, 4 runs (165 atoms): 1,239 to 1,842 s each on 16 vCPUs (AMD EPYC, Intel Xeon)."]}